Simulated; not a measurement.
{"formula": "Lu2Ge2O7", "space_group": "P-1", "property": "point defect", "of": {"defect": "Lu on Ge's site", "site": ["Ge", "2i", 0.2302, 0.9387, 0.3514]}, "method": {"name": "r²SCAN supercell at one k-point, searched from several starting structures in PBEsol, corrected for its size, and set against HSE06's band edges", "program": "VASP 6.6.1, with our DFT code for the band edges and the permittivity, and pydefect 0.10.1 for the correction", "known_error": "This sort of defect wasn't checked systematically, but donors' levels deeper than 0.1 eV were 0.4 eV from measured ones on average, and anion vacancies' 0.6 eV, and localised holes were up to 0.8 eV too deep; formation energies were 0.5 eV off for Schottky and Frenkel pairs, nearly all in halides, and a like calculation of neutral oxygen vacancies was 0.8 eV off."}, "notes": ["The remaining notes are on the crystal's structure and ground state.", "The gap in r²SCAN is typically 20 to 30% too narrow, by our tests."], "caution": "Some of these results are doubtful; see the notes after them.", "values": {"host_band_gap_eV": 5.3, "stable_charges": [2, 1, 0, -1], "transition_levels": [{"charges": "+2/+1", "above_valence_band_eV": 0.84, "below_conduction_band_eV": 4.47}, {"charges": "+1/0", "above_valence_band_eV": null, "below_conduction_band_eV": null}, {"charges": "0/-1", "above_valence_band_eV": 1.75, "below_conduction_band_eV": 3.55, "kind": "hole localised at the defect"}], "formation_energy_with_fermi_level_at_valence_band_top_eV": {"+2": 1.4, "+1": 2.23, "0": 3.42, "-1": 5.17}, "formation_energy_with_fermi_level_in_mid_gap_eV": 2.51, "growth_for_these_energies": {"favours_the_defect": "most", "chemical_potentials_from_elements_at_0_K_eV": {"Lu": -8.27, "Ge": -3.25}, "in_equilibrium_with": ["the phases into which the crystal would decompose, in its place", "O₂ gas at 1000 K and 1 bar", "solid GeO₂ from the Materials Project", "solid Lu₆Ge₄O₁₇ from the Materials Project"]}, "opposite_growth": {"chemical_potentials_from_elements_at_0_K_eV": {"Lu": -5.83, "Ge": 0.0}, "in_equilibrium_with": ["the phases into which the crystal would decompose, in its place", "elemental Ge", "solid GeO₂ from the Materials Project", "solid Lu₆Ge₄O₁₇ from the Materials Project"], "adds_to_formation_energy_eV": 0.81}, "unpaired_electrons": {"+2": 1, "+1": 0, "0": 1, "-1": 0}, "capture_of_a_carrier": {"charge_before": 0, "captures": "electron", "zero_phonon_line_eV": 3.55, "relaxation_energy_eV": 1.26, "mean_phonon_energy_meV": 58, "huang_rhys_factor": 21.7, "classical_barrier_to_nonradiative_capture_eV": 1.05, "emission_peak_if_radiative_eV": 2.3, "emission_width_at_300_K_eV": 0.71}}, "structure": {"cell": {"a": 6.583, "b": 6.795, "c": 6.824, "alpha": 83.87, "beta": 63.16, "gamma": 82.19}, "sites": [["Lu", "2i", 0.2313, 0.4462, 0.2434], ["Lu", "2i", 0.2447, 0.8444, 0.8366], ["Ge", "2i", 0.2302, 0.9387, 0.3514], ["Ge", "2i", 0.298, 0.3336, 0.7299], ["O", "2i", 0.0385, 0.9008, 0.6403], ["O", "2i", 0.1369, 0.1613, 0.9271], ["O", "2i", 0.1435, 0.4632, 0.5959], ["O", "2i", 0.2555, 0.7657, 0.1692], ["O", "2i", 0.3516, 0.5114, 0.87], ["O", "2i", 0.3921, 0.1442, 0.2453], ["O", "2i", 0.4481, 0.7937, 0.4518]], "relaxed_in": "r²SCAN", "starting_structure": "a calculated one from the Open Quantum Materials Database"}, "ground_state": {"method": "r²SCAN", "program": "our DFT code", "energy_above_hull_meV_per_atom": 46, "magnetic_order": "none"}, "notes_on_the_results": {"notes": ["Charges from +3 to −1 were calculated, in a supercell of 88 atoms whose images lie 9.9 Å apart. There, at one mean-value k-point, away from Γ, VASP relaxed 16 defect structures with PBEsol, and then, with r²SCAN, the best at each charge that the defect held. A relaxation stops, often at its first step in the second functional, once it is predicted to gain under 4 meV more in the first or 8 meV in the second, and that gain is counted. One that runs out of steps may have up to 50 meV left. The size correction (after Kumagai and Oba) uses a static permittivity of 11.0 to 14.9 by axis. Of two sites it is on the one that is lowest at a charge of −1, by 0.20 eV in PBEsol. Its other charges were started only there, and on another site its levels may differ.", "Aligned by the mean electrostatic potential, HSE06's valence-band top lies 0.82 eV below r²SCAN's, and its conduction-band bottom 0.33 eV above r²SCAN's, whose gap is 4.15 eV with the supercell's settings. Unless it is said below, a deep level stays put while those edges move, so its depth changes by that edge's shift.", "The level (+1/0) isn't settled, since if the localised hole comes out too deep, it comes out too near the valence band. The crossing (+1/−1) doesn't depend on that, and lies 1.47 eV above the valence-band top. At the level (0/−1) the hole is localised on a pair of O that were 2.70 Å apart. Its energy is taken from the orbital that it empties, in the distorted cell with that orbital filled, since r²SCAN would spread it out, and moves with the valence-band top from r²SCAN to HSE06.", "At a charge of −1, it has 5 O at 2.04 to 2.18 Å, where Ge had 5 O at 1.74 to 1.96 Å. At a charge of +1, it has 5 O at 2.04 to 2.38 Å, where Ge had 5 O at 1.74 to 1.96 Å, and lies 0.4 Å off the site, and one O atom has moved 1.9 Å off its site, and two O have formed a bond of 1.51 Å. At a charge of +2, with one unpaired electron and 84% of the atoms' spin on two O, it has 5 O at 2.12 to 2.33 Å, where Ge had 5 O at 1.74 to 1.96 Å, and lies 0.5 Å off the site, and one O atom has moved 2.0 Å off its site, and two O have formed a bond of 1.51 Å. At a charge of 0 the defect has the localised hole. It is shared by two O, which close from 2.70 to 2.30 Å and hold 43% and 36% of its orbital.", "These energies put the crystal 5 meV per atom above its competing phases of other formulas, which is within the functional's error, so it is taken as level with them, which narrows the chemical potentials' range or fixes them.", "At a charge of 0 the defect can capture an electron from the conduction-band bottom, which frees 3.55 eV. The atoms then move, by 4.0 amu^½ Å in mass-weighted distance, and give 1.26 eV to phonons, so the emission peaks at 2.30 eV. Of that relaxation, 0.36 eV is the correction for the cell's size, mostly for the ions' polarisation beyond it. The motion and its forces are only those within the cell. By the forces that set off that motion, the phonons' mean energy is 58 meV, and so the Huang–Rhys factor is 22. That makes the band 0.64 eV wide at half its height in the cold, and 0.71 eV at 300 K. The two states' parabolas cross 1.1 eV up, which is the classical barrier to capture without light. Any error in HSE06's gap passes into these energies. Stiff modes rule the phonons' mean energy, so the Huang–Rhys factor is a lower bound. In our tests in GaN, this method's emission peaks were 0.15 to 0.9 eV too low.", "By this method a hole also traps itself in the perfect crystal, by 0.93 eV, so no more than the rest of its depth binds it to the defect.", "These numbers aren't settled, and are only for information. Counted from the valence-band top, the runs put the level (+1/0) at 1.18 eV.", "O₂ is taken as no richer than at 1000 K and 1 bar, and all else is at 0 K. With the Fermi level less than 0.14 eV below the conduction-band bottom its energy is below zero, so it would form until it had pushed the Fermi level back.", "By this method, the last hole at a charge of +2 is bound hardly more deeply, if at all, than one that traps itself in the perfect crystal, which gains 0.93 eV with its self-interaction avoided. So it may belong or pass to the host, and that charge may not be stable. The charge 0 is stable by only 0.28 eV, which is within this method's error, so it may not be stable at all. This Lu has no valence electron left to give once the defect's charge is −1, so at +1 the further holes are on the host's atoms. Only the nearest neighbours are listed, so longer bonds may be left out. HSE06 often makes so wide a gap too narrow, by a few tenths of an eV or, in the widest, by over 2 eV, so levels may lie further from one edge or both than is given, and one just inside the true gap may be missed. The edges' error also passes into the formation energies of charged states, and of those with a shallow or localised carrier.", "The remaining notes are on the crystal's structure and ground state.", "The crystal's relaxation began in space group P1 with 22 atoms in the primitive cell, and ended within 0.03 Å of the higher symmetry of space group P-1.", "The crystal lies 46 meV per atom above another structure of this formula, one built by analogy with a form of Ho₂Ge₂O₇, in space group Fd-3m.", "Another structure of this formula, a measured one (COD 1563634) in space group P4_12_12, lies 28 meV per atom below the crystal."]}, "run_times": {"this_property": ["Our DFT code, r²SCAN single point (22 atoms, 36 k-points): 20 s on 4 vCPUs (AMD EPYC).", "Our DFT code, r²SCAN single point (22 atoms, 180 k-points): 25 s on 16 vCPUs (AMD EPYC).", "Our DFT code, HSE06 single point with band energies (22 atoms, 3×3×3 k-mesh, bands at 1 k-point): 1.9 min on 16 vCPUs (AMD EPYC).", "Our DFT code, r²SCAN single point with band energies (22 atoms, 80 k-points, bands at 4 k-points): 16 s on 16 vCPUs (AMD EPYC).", "Our DFT code, r²SCAN DFPT Γ-point phonons, permittivity and Born charges with their ground state (22 atoms, 36 k-points, further k-points of its own for the field's response): 54 s on 16 vCPUs (AMD EPYC).", "pydefect, finite-size charge corrections, 24 runs: 2 to 4 s each on 4 vCPUs, summing to 53 s.", "Its runs, timed or not, include those on the perfect crystal, and any on an element, but not those behind its hull of competing phases."]}}